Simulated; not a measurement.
{"formula": "UVO5", "space_group": "Pbcm", "property": "electric field gradients and quadrupole couplings", "method": {"name": "r²SCAN+U (U = 1 eV on uranium and 1 eV on V)", "program": "dft", "known_error": "In our tests on 74 crystals, none a known magnet or with a U, 83 quadrupole couplings lay typically 10% from the measured ones, but small ones can be far off, and in four salts with nearly degenerate d orbitals Fe's Mössbauer splittings were mostly 1.6 to 3 times too large."}, "notes": ["The gradients are for atoms at rest. Vzz is the tensor's principal value of largest size. A coupling is the size of eQVzz/h, for the isotope's tabulated quadrupole moment Q (Stone, IAEA, INDC(NDS)-0833, 2021). A site's number counts its element's sites in the structure's order.", "Spin–orbit coupling is left out, which can move the gradients at and beside U. In our tests it moved some heavy elements' by next to nothing, and Bi's in Bi₂Se₃ by over half.", "The gradients are those of the magnetic state, whose order, uneven filling of the orbitals or slight distortion can give a site a gradient or an asymmetry that the structure's symmetry forbids. Where it makes a site's atoms differ, the largest is given. An NQR line leaves out the hyperfine field of that order, which would split it.", "The remaining notes are on the crystal's structure and ground state.", "The ground state's moments on uranium are the spins alone, without the orbital moments that spin–orbit coupling brings. The real moments on uranium, and their order, may be quite different, or they may vanish.", "In our tests on UO₂, CeO₂ and CeF₃, the gap in r²SCAN+U was about 1 to 3 eV too narrow (against the measured gaps in Chen and Kaltsoyannis, J. Phys. Chem. C 126, 11426, 2022; Lukens et al., Chemical Science, 2023; and Itoh et al., Journal of Luminescence, 2009).", "With spin–orbit coupling a gap in r²SCAN+U is usually too narrow, so it needn't be nearer the real one than the gap without.", "r²SCAN+U can choose the wrong magnetic order, or give one to a crystal that really has none."], "caution": "The crystal's structure or ground state is in some doubt; see the notes after the results.", "values": {"sites": {"U": {"Vzz_1e21_V_per_m2": null}, "V": {"Vzz_1e21_V_per_m2": -0.64, "asymmetry": 0.6, "Vzz_axis": "at 90° to its shortest bond (to O)", "isotope": "51V", "quadrupole_coupling_size_MHz": 0.811, "highest_NQR_line_MHz": 0.167}, "O1": {"Vzz_1e21_V_per_m2": -0.052, "asymmetry": 0.51, "isotope": "17O", "quadrupole_coupling_size_MHz": 0.032, "highest_NQR_line_MHz": 0.009}, "O2": {"Vzz_1e21_V_per_m2": -5.89, "asymmetry": 0.64, "isotope": "17O", "quadrupole_coupling_size_MHz": 3.64, "highest_NQR_line_MHz": 1.02}, "O3": {"Vzz_1e21_V_per_m2": 3.52, "asymmetry": 0.01, "isotope": "17O", "quadrupole_coupling_size_MHz": 2.18, "highest_NQR_line_MHz": 0.654}, "O4": {"Vzz_1e21_V_per_m2": -4.25, "asymmetry": 0.6, "isotope": "17O", "quadrupole_coupling_size_MHz": 2.63, "highest_NQR_line_MHz": 0.743}}}, "structure": {"cell": {"a": 4.14, "b": 12.382, "c": 7.207}, "sites": [["U", "4d", -0.0139, 0.026, 0.25], ["V", "4c", 0.1173, 0.25, 0], ["O", "4c", 0.4995, 0.25, 0], ["O", "4d", -0.025, 0.7171, 0.25], ["O", "4d", 0.513, 0.526, 0.25], ["O", "8e", -0.0176, 0.6037, 0.541]], "relaxed_in": "r²SCAN+U (U = 1 eV on uranium and 1 eV on V)", "starting_structure": "a measured one from the Crystallography Open Database"}, "ground_state": {"method": "r²SCAN+U", "program": "dft", "energy_above_hull_meV_per_atom": 0, "magnetic_order": "antiferromagnetic"}, "notes_on_the_results": {"notes": ["In 10²¹ V/m², Vzz comes out as +13.9 (asymmetry 0.23) at U. That isn't given as a value, since the f shell may be partly filled, and this calculation can't be relied on for which of its orbitals are filled.", "By Löwdin's projections, V's d orbitals hold 3.17 electrons, and dxy + dx²−y² − (dxz + dyz)/2 − dz² is +0.16, with z along the axis of Vzz. These counts move charge from anions to cations, so they compare only between sites with like neighbours, and to about 0.03 electron. A positive imbalance makes Vzz more positive, but uneven p orbitals, which aren't counted, often outweigh it.", "The remaining notes are on the crystal's structure and ground state.", "The electrons with a U may settle in several states, and this is the lowest that a search found in this cell.", "The ground state's band edges weren't searched for again with spin–orbit coupling, so its gap with that may be too wide."]}, "run_times": {"this_property": ["r²SCAN+U single point with electric field gradients (56 atoms, 75 k-points, spin-polarised): 60 s on 16 vCPUs (AMD EPYC).", "r²SCAN+U single point (56 atoms, 75 k-points, spin-polarised): 1.9 min on 16 vCPUs (AMD EPYC).", "Together these used 46 vCPU-minutes."]}}